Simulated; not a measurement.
{"material": "amorphous P₀.₈La₀.₂O₂.₃ on GaN", "family": "amorphous insulators on GaN and silicon carbide", "design": {"channel": "GaN", "host": "P", "guest": "La", "share": 0.2, "nitrogen": 0}, "what": "one cell of amorphous P₀.₈La₀.₂O₂.₃", "formula": "La6O69P24", "method": "Quenched from the melt with the learned potential PET-MAD, which also gave the vibrations, and relaxed with its cell in r²SCAN (our DFT code). The gap with vibrations is from one snapshot, so its difference from the gap at rest is noisy. A gap is at Γ. It passes over one filled level for every 20 anions, and up to as many empty ones that are spread over fewer than ten atoms. The optical permittivity is from r²SCAN in VASP.", "check_against_measurements": {"summary": "Barriers for holes were compared with 18 photoemission values from three groups, mostly of simple oxides on GaN. A change of insulator within one group's values was 0.63 eV off, against 1.03 eV for predicting no change, but among the metal oxides alone it was hardly better than predicting no change. Barriers for electrons failed the same check (1.6 eV off, no better than no change), and oxynitrides, the interface's own dipole and the other properties are unchecked.", "properties": {"barrier for holes": {"bar": "missed, with an error in a change of 0.63 eV, where 0.5 was allowed and predicting no change gives 1.03", "least_change_taken_as_resolved": "0.65 eV"}}, "failed": {"barrier for electrons": "an error in a change of 1.63 eV, against a bar of 0.50 and 1.60 for predicting no change"}}, "known_limit": "Against 12 measured cases on GaN and SiC, ten of this method's conduction edges were within about 0.8 eV, as often high as low. MgO's was about 3 eV too low, and that of an oxide of Al and Ti 1.5 eV too high. So a change in the barrier for electrons between insulators was no better than predicting none.", "caveats": ["By our own rule, a cell is partly crystallised if its cations' strongest Bragg peak is over half a perfect crystal's. Glassy ones have 0.15 to 0.4 of it, and some lie between.", "The hybrid's gaps of these glasses can miss those of real films by about 2 eV either way. Silica's is 9.9 eV against a measured 8.9 (Afanas'ev and Stesmans, 2000), and MgO's barriers on GaN are 2.3 eV for holes and 0.1 for electrons, against a measured 1.2 and 2.8 (Supardan and colleagues, 2019)."], "quench_ps": 14.7, "partly_crystallised": false, "density_g_cm3": 2.79, "optical_permittivity_zz": 2.32, "gap_ev": {"r2scan": 5.209, "hse06": 6.663, "dielectric_dependent_pbe0": 9.255, "dielectric_dependent_pbe0_with_vibrations": 9.003}, "cations": {"La": {"anions_around": 7.167, "median_bond_angstrom": 2.458}, "P": {"anions_around": 4.0, "median_bond_angstrom": 1.551}}, "largest_force_left_ev_angstrom": 0.059, "structure_from_learned_potential": {"lattice_angstrom": [[11.663, 0.0, 0.0], [0.0, 11.663, 0.0], [0.0, 0.0, 11.663]], "sites_fractional": [["O", 0.4273, 0.8042, 0.1212], ["O", 0.5072, 0.6416, 0.5446], ["O", 0.2098, 0.6665, 0.7933], ["La", 0.5866, 0.9171, 0.0345], ["La", 0.2225, 0.5586, 0.0317], ["O", 0.1586, 0.1674, 0.2898], ["P", 0.0658, 0.0801, 0.3405], ["P", 0.5386, 0.1226, 0.1998], ["O", 0.7485, 0.4419, 0.3822], ["O", 0.7486, 0.2293, 0.9409], ["P", 0.9665, 0.7773, 0.2705], ["O", 0.0151, 0.5848, 0.9508], ["O", 0.1938, 0.2115, 0.8796], ["P", 0.1486, 0.2479, 0.003], ["O", 0.3279, 0.1278, 0.4174], ["O", 0.2372, 0.3051, 0.6893], ["O", 0.1808, 0.7667, 0.0304], ["O", 0.31, 0.8283, 0.3099], ["O", 0.0512, 0.9366, 0.0202], ["O", 0.399, 0.6209, 0.9483], ["P", 0.358, 0.2899, 0.1369], ["P", 0.1956, 0.8794, 0.2728], ["O", 0.4711, 0.8505, 0.6092], ["O", 0.6071, 0.0686, 0.89], ["O", 0.9113, 0.8629, 0.3405], ["O", 0.4496, 0.6691, 0.7434], ["O", 0.3606, 0.4079, 0.0937], ["O", 0.5866, 0.9061, 0.3807], ["P", 0.1672, 0.188, 0.7472], ["O", 0.101, 0.542, 0.2031], ["P", 0.4463, 0.7265, 0.6189], ["O", 0.003, 0.4786, 0.6678], ["La", 0.0151, 0.3128, 0.5267], ["O", 0.6608, 0.8161, 0.1967], ["La", 0.852, 0.1657, 0.116], ["P", 0.9877, 0.6019, 0.6404], ["P", 0.297, 0.4115, 0.7364], ["O", 0.5604, 0.2723, 0.8322], ["O", 0.3277, 0.2885, 0.2693], ["P", 0.1872, 0.8936, 0.0232], ["O", 0.4318, 0.3934, 0.709], ["O", 0.8402, 0.9508, 0.0404], ["P", 0.5097, 0.2842, 0.7077], ["P", 0.2237, 0.64, 0.6721], ["P", 0.0071, 0.5272, 0.2863], ["P", 0.9393, 0.6592, 0.8856], ["O", 0.4974, 0.7233, 0.3094], ["O", 0.1299, 0.3728, 0.0158], ["O", 0.9035, 0.4617, 0.2297], ["O", 0.1057, 0.7805, 0.2695], ["O", 0.6549, 0.104, 0.1403], ["O", 0.6164, 0.3277, 0.6352], ["O", 0.2805, 0.4411, 0.8559], ["O", 0.8101, 0.6229, 0.8909], ["O", 0.4774, 0.2311, 0.1285], ["O", 0.3254, 0.6328, 0.2123], ["P", 0.7171, 0.2288, 0.6149], ["La", 0.4967, 0.0417, 0.4899], ["O", 0.2553, 0.9642, 0.9476], ["O", 0.4642, 0.0215, 0.1697], ["P", 0.4721, 0.6941, 0.8766], ["O", 0.8996, 0.6384, 0.5565], ["O", 0.9667, 0.6771, 0.7554], ["O", 0.9383, 0.7896, 0.9249], ["O", 0.5992, 0.6378, 0.8906], ["O", 0.8207, 0.2981, 0.5937], ["O", 0.2646, 0.2121, 0.0762], ["O", 0.1511, 0.9667, 0.3603], ["O", 0.6741, 0.1427, 0.5321], ["O", 0.2084, 0.3089, 0.4452], ["O", 0.0334, 0.1141, 0.4582], ["O", 0.9824, 0.0591, 0.247], ["O", 0.694, 0.7189, 0.3868], ["O", 0.7075, 0.673, 0.7076], ["O", 0.0492, 0.1753, 0.0375], ["O", 0.5454, 0.1559, 0.3238], ["O", 0.7219, 0.1682, 0.737], ["P", 0.2591, 0.2226, 0.3665], ["P", 0.6183, 0.7979, 0.317], ["O", 0.7535, 0.3196, 0.1981], ["O", 0.11, 0.6532, 0.5997], ["O", 0.0466, 0.2183, 0.7158], ["O", 0.2068, 0.9402, 0.1575], ["P", 0.7063, 0.6996, 0.8329], ["O", 0.2662, 0.5102, 0.6479], ["P", 0.3948, 0.7377, 0.2239], ["P", 0.9376, 0.8704, 0.0325], ["O", 0.4598, 0.1795, 0.659], ["La", 0.7042, 0.5825, 0.5188], ["O", 0.3074, 0.7122, 0.5967], ["O", 0.7154, 0.8182, 0.8766], ["O", 0.9422, 0.7813, 0.1347], ["O", 0.9429, 0.6521, 0.3032], ["P", 0.6635, 0.1784, 0.8611], ["O", 0.4777, 0.8202, 0.8912], ["O", 0.0296, 0.4848, 0.4048], ["O", 0.2272, 0.0879, 0.7036], ["P", 0.818, 0.3721, 0.2971], ["O", 0.8982, 0.2844, 0.3511]]}, "structure_after_r2scan": {"lattice_angstrom": [[11.72, 0.504, 0.054], [0.504, 12.069, 0.178], [0.054, 0.178, 11.304]], "sites_fractional": [["O", 0.3949, 0.8138, 0.1245], ["O", 0.5302, 0.6293, 0.533], ["O", 0.2203, 0.6415, 0.7872], ["La", 0.5194, 0.9264, 0.0077], ["La", 0.2312, 0.5614, 0.0207], ["O", 0.162, 0.1542, 0.3086], ["P", 0.0657, 0.0798, 0.3604], ["P", 0.5365, 0.1248, 0.2164], ["O", 0.7906, 0.4444, 0.4055], ["O", 0.7517, 0.2239, 0.9516], ["P", 0.9561, 0.7896, 0.2579], ["O", 0.0246, 0.6213, 0.9479], ["O", 0.1795, 0.2064, 0.8996], ["P", 0.1406, 0.268, 0.0173], ["O", 0.3216, 0.1194, 0.4545], ["O", 0.2612, 0.2821, 0.7127], ["O", 0.1979, 0.7723, 0.0147], ["O", 0.2958, 0.8098, 0.3244], ["O", 0.0734, 0.9474, 0.989], ["O", 0.4239, 0.6005, 0.9545], ["P", 0.3453, 0.2941, 0.1635], ["P", 0.1813, 0.8712, 0.2897], ["O", 0.4507, 0.8204, 0.6049], ["O", 0.6138, 0.0742, 0.908], ["O", 0.8785, 0.8707, 0.3145], ["O", 0.4613, 0.638, 0.7378], ["O", 0.3407, 0.4122, 0.129], ["O", 0.5709, 0.8851, 0.3731], ["P", 0.1593, 0.201, 0.7606], ["O", 0.1008, 0.5517, 0.1901], ["P", 0.45, 0.6978, 0.6102], ["O", 0.9501, 0.517, 0.6438], ["La", 0.9893, 0.3265, 0.5257], ["O", 0.6256, 0.8255, 0.1628], ["La", 0.846, 0.1746, 0.1409], ["P", 0.9837, 0.6324, 0.6209], ["P", 0.3151, 0.3886, 0.7388], ["O", 0.5746, 0.2667, 0.8245], ["O", 0.316, 0.2776, 0.299], ["P", 0.2028, 0.8936, 0.0239], ["O", 0.4408, 0.3656, 0.6811], ["O", 0.8651, 0.9861, 0.03], ["P", 0.5207, 0.2555, 0.699], ["P", 0.2304, 0.611, 0.6635], ["P", 0.004, 0.5426, 0.2726], ["P", 0.9471, 0.6939, 0.875], ["O", 0.4935, 0.7145, 0.2956], ["O", 0.1312, 0.3904, 0.0007], ["O", 0.9037, 0.481, 0.2171], ["O", 0.09, 0.7845, 0.2955], ["O", 0.6565, 0.1217, 0.1672], ["O", 0.6222, 0.2738, 0.6112], ["O", 0.3195, 0.4245, 0.8602], ["O", 0.8212, 0.662, 0.8848], ["O", 0.4682, 0.2379, 0.1508], ["O", 0.3224, 0.6324, 0.2076], ["P", 0.7264, 0.1724, 0.6116], ["La", 0.4957, 0.014, 0.5062], ["O", 0.2868, 0.9642, 0.9726], ["O", 0.4666, 0.035, 0.1732], ["P", 0.4795, 0.6753, 0.8712], ["O", 0.9172, 0.7004, 0.53], ["O", 0.9779, 0.703, 0.7401], ["O", 0.9398, 0.8229, 0.9038], ["O", 0.6159, 0.6457, 0.8845], ["O", 0.8254, 0.226, 0.5632], ["O", 0.2571, 0.2285, 0.0951], ["O", 0.1478, 0.9595, 0.3814], ["O", 0.6824, 0.074, 0.5579], ["O", 0.1842, 0.2939, 0.4691], ["O", 0.0296, 0.1179, 0.4783], ["O", 0.9867, 0.0603, 0.2633], ["O", 0.697, 0.7099, 0.3399], ["O", 0.713, 0.7047, 0.6962], ["O", 0.0413, 0.2145, 0.0698], ["O", 0.5303, 0.1397, 0.3483], ["O", 0.7444, 0.1486, 0.7502], ["P", 0.2478, 0.2097, 0.3943], ["P", 0.6038, 0.7924, 0.2894], ["O", 0.7504, 0.3518, 0.2056], ["O", 0.118, 0.6341, 0.5889], ["O", 0.0517, 0.2692, 0.724], ["O", 0.1852, 0.9271, 0.1672], ["P", 0.705, 0.7246, 0.8263], ["O", 0.2606, 0.4803, 0.647], ["P", 0.3809, 0.7336, 0.2238], ["P", 0.9566, 0.8979, 0.0134], ["O", 0.469, 0.151, 0.6795], ["La", 0.7358, 0.6129, 0.5055], ["O", 0.3183, 0.6676, 0.582], ["O", 0.687, 0.838, 0.8722], ["O", 0.9707, 0.8068, 0.1171], ["O", 0.9332, 0.6666, 0.2758], ["P", 0.6749, 0.1718, 0.8712], ["O", 0.4532, 0.7975, 0.8729], ["O", 0.0234, 0.5015, 0.397], ["O", 0.1916, 0.0901, 0.7191], ["P", 0.8344, 0.3897, 0.291], ["O", 0.9234, 0.2931, 0.3218]]}, "run_times": ["r²SCAN and HSE06 on the channel's crystal in our DFT code (4 atoms): 11 s on 16 vCPUs (Intel Xeon).", "melt, quench and vibrations of the glass with PET-MAD, 6 runs (99 atoms): 812 to 2,364 s each on 4 vCPUs (AMD EPYC, Intel Xeon).", "r²SCAN relaxation of the glass in our DFT code, 6 runs (99 atoms): 220 to 445 s each on 16 vCPUs (AMD EPYC).", "levels of the glass in our DFT code, once with HSE06 and twice with dielectric-dependent PBE0, 6 runs (99 atoms): 234 to 857 s each on 16 vCPUs (AMD EPYC, Intel Xeon).", "melt and quench of the insulator on the channel with PET-MAD, 10 runs (289 atoms): 645 to 1,765 s each on 16 vCPUs (AMD EPYC, Intel Xeon).", "r²SCAN relaxation of the stack in our DFT code, 10 runs (379 atoms): 532 to 1,893 s each on 16 vCPUs (AMD EPYC, Intel Xeon)."]}